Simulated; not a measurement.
{"property": "capture of carriers at a defect's level", "host": "silicon", "formula": "Si", "space_group": "Fd-3m", "defect": "Au on a site of Si", "symbol": "Au_Si", "level": "(+1/0)", "series": ["Capture at the levels of Au_Si in silicon", "Capture at the (+1/0) level of Au_Si in silicon, alone and with a neighbouring defect", "Capture at the (+1/0) level of defects on a site of Si in silicon", "Capture at the (+1/0) level of Au on a group-IV site, in several hosts"], "method": "Every value is calculated by DFT, and not measured, in our plane-wave PAW DFT code. Each is under its method's name: the screened hybrid HSE06; DD-r²SCAN, which is r²SCAN with a share of 1/ε∞ = 0.089 of unscreened exact exchange; the middle-range hybrid HISS; or plain r²SCAN, whose gap is too narrow. The cell has 216 sites, on r²SCAN's lattice, with a shifted 2×2×2 k-mesh and smooth cutoffs centred on 330 eV (HSE06 and HISS) and 420 eV (DD-r²SCAN and r²SCAN). Each charge's start came from a search of many sites, shapes and spins in r²SCAN and HSE06, on an earlier build. HSE06 relaxed those starts. To find two states that a downhill path joins, one charge's structure is then given the other charge and relaxed. Each method relaxed both states at those spins, and followed each along the line through the minima, with closed shells kept unpolarised. Lower electronic states were searched for at both minima's structures, and not at the other points. The points take a looser SCF tolerance than the default, which moved a test's energy by under 0.2 meV. Where the carrier leaves its orbital on the defect, the difference of the two curves is extended as a straight line. Levels have Kumagai and Oba's correction (Phys. Rev. B 89, 195205), and count from that method's own band edges. Cross-sections follow Alkauskas, Yan and Van de Walle (Phys. Rev. B 90, 075202), on each method's anharmonic curves. All take HSE06's electron–phonon coupling with the bands within 26 meV of the edge, uncorrected for the cell's charge, and a point charge's Sommerfeld factor at HSE06's harmonic mean mass. That analysis is by our own code. There is no spin–orbit coupling, dispersion term, vibrational entropy or narrowing of the gap by vibrations.", "lab_check": {"result": "This kind missed most of the marks that were set before it was compared with measurements. Only its levels passed. The figures are HSE06's, mostly for Si, Ge and GaN, and no gate oxide or silicon nitride was checked.", "levels": "Passed in HSE06 and DD-r²SCAN, and missed in the other two. 55 of 57 were found, and missed by 0.13 eV on average (10% of the gap), and by up to 0.67. DD-r²SCAN's missed by 0.13, HISS's by 0.18 and r²SCAN's by 0.28. Differences within a host missed by 0.14 eV, which is 90% of their mean size, though those over 0.2 eV had the right sign in 93% of pairs. The only three in oxides (Ga₂O₃ and ZnO) were all about 0.4 eV too shallow (34 to 71% of their depth). HSE06's gaps of GaN and AlN are 8% too narrow, and the other hybrids' 5 to 16% too wide. Oxides' gaps may be further off.", "relaxation_energies": "Missed. 20 were too large by 0.17 eV on average (53% of the measured mean), as an offset and not a factor, and the other hybrids' were larger still. In GaN about 0.07 eV of that comes from how the measured ones are defined. Changes within a host were good to 28%, and those over 0.1 eV had the right sign in 96% of pairs. Ten phonon energies were 37% too low, largely as they leave out the ions beyond the cell.", "light": "Missed. All 16 energies were too low, by 0.45 eV on average (17%; DD-r²SCAN's missed by 12% and HISS's by 11%) and by up to 1.3 in ZnO, though changes over 0.2 eV within a host all had the right sign. Ten widths in GaN were within 11% on average, but their order was unreliable.", "cross_sections": "Missed badly. 30 of 44 got a value. The 16 that release under three times their relaxation energy were off by a median factor of 10, and by up to 10⁵. The other 14 were off by a median factor of about 6,000, and by up to 10¹⁰ or more, nearly all too low, as were all 7 at attractive centres.", "barriers": "Missed. The cross-sections' own had a value for only 11, which missed by 0.02 eV on average, or as much as their size. Of the 16 classical barriers on the curves, 8 were under 0.1 eV, and the rest were 0.12 to 2.3 eV. So a high barrier or a small cross-section here doesn't show that the real capture is slow."}, "known_error": "A random sample, of 69 levels of 25 defects, was repeated in HSE06 in a cell about twice as large, at one k-point. In gaps over 2 eV the levels moved by 0.3% of the gap on average, the relaxation energies by 1.5% of their mean and the barriers by 5% of theirs. In narrower gaps those were 1.3%, 7% and 27%, the last mostly in a few cases. Cross-sections typically moved under twofold, but at worst by over 10⁵ (in Ge). By the later, fuller set of those repeats, about one in nine distances between the minima, and one in seven Huang–Rhys factors, moved by 10% or more. Searching 26 crossings in all coordinates changed their barriers by about 20% of their mean, and lowered 5 by over 0.1 eV. In a small cell, VASP's HSE06 repeated 172 sums of the two relaxation energies to 0.3% of their mean in the wider gaps, and to 0.5% in the narrower. In one more it ended in another electronic state, and was 55% higher. A barrier that rests on an extended curve is rough. Searching 61 defects again, with three times the random moves, found a lower state at 7 of their 183 stable charges (4%).", "definitions": "Q is the mass-weighted distance along the straight line from the higher charge's minimum (x = 0) to the lower's (x = 1). A charge's relaxation energy is its energy at the other's structure above its own minimum. Its phonon energy is from the cell's curvature along Q about that minimum, and its Huang–Rhys factor counts the phonons in its relaxation. A barrier on the curves is the least classical energy at which the two states meet, with the carrier at its band's edge. Tunnelling or a crossing off the line can make a real activation energy far lower, and a repulsive centre's field adds to it. Marcus's is (released − λ)²/4λ, for the mean relaxation energy λ, where the two are within twofold. A capture is inverted if it releases more than the final charge's relaxation energy. Light's energies are vertical ones, between the level and that band's edge. They're given where they lie in the gap and both charges keep the carrier on the defect, and don't show that it glows. A width is at half height, for a Gaussian. It takes one vibration along the line for all those in the cell, and so is narrower than they would give wherever soft and stiff ones both take part. A cross-section is for direct capture by many phonons alone, into one final structure, and is the coefficient over √(3kT/m), with the density-of-states mass. It leaves out capture through excited or hydrogen-like states, other vibrations, Auger capture and light, so a real one can be far larger. The carrier is taken to be in its band, though many oxides trap holes by themselves. A host's atom between the sites, with an empty site beside it, has sometimes just swung aside by about 1 Å, with its bonds whole. A small v is a vacancy.", "notes_with_values_in_HSE06_unless_they_name_another_method": ["Some of these results are doubtful; see the notes after them."], "band_gap_eV": {"HSE06": 1.14, "DD-r²SCAN": 1.15, "HISS": 1.42, "r²SCAN": 0.77}, "level_above_valence_band_eV": {"HSE06": 0.25, "DD-r²SCAN": 0.27, "HISS": 0.39, "r²SCAN": 0.13}, "distance_between_the_minima_u½Å": {"HSE06": 2.03, "DD-r²SCAN": 2.11, "HISS": 3.9, "r²SCAN": 1.49}, "longest_move_of_an_atom_Å": {"HSE06": 0.11, "DD-r²SCAN": 0.11, "HISS": 0.25, "r²SCAN": 0.09}, "states": [{"charge": 1, "net_spin_μB": 2, "structure_in_HSE06": "One Au lies on a 4-fold site of Si, with 4 Si at 2.45 Å.", "relaxation_energy_eV": {"HSE06": 0.14, "DD-r²SCAN": 0.13, "HISS": 0.18, "r²SCAN": 0.09}, "phonon_energy_meV": {"HSE06": 17, "DD-r²SCAN": 16, "HISS": 14, "r²SCAN": 17}, "Huang_Rhys_factor": {"HSE06": 8.1, "DD-r²SCAN": 8.2, "HISS": 13.0, "r²SCAN": 5.7}}, {"charge": 0, "net_spin_μB": 1, "structure_in_HSE06": "One Au lies on a 4-fold site of Si, with 4 Si at 2.39 to 2.44 Å.", "relaxation_energy_eV": {"HSE06": 0.09, "DD-r²SCAN": 0.05, "HISS": 0.1, "r²SCAN": 0.08}, "phonon_energy_meV": {"HSE06": 17, "DD-r²SCAN": 16, "HISS": 13, "r²SCAN": 19}, "Huang_Rhys_factor": {"HSE06": 5.3, "DD-r²SCAN": 3.0, "HISS": 7.6, "r²SCAN": 4.0}}], "electron_capture": {"reaction": "Au_Si(+1) + e⁻ → Au_Si(0)", "centre": "attractive", "energy_released_eV": {"HSE06": 0.88, "DD-r²SCAN": 0.88, "HISS": 1.03, "r²SCAN": 0.65}, "barrier_on_the_curves_eV": {"HSE06": "not found, as too few points count", "DD-r²SCAN": "not found, as too few points count", "HISS": "not found, as too few points count", "r²SCAN": "not found, as the level stops moving"}, "Marcus's_barrier_eV": {"HSE06": 1.32, "HISS": 1.43, "r²SCAN": 0.91}, "emitted_light_eV": {"HSE06": 0.8, "DD-r²SCAN": 0.83, "HISS": 0.93, "r²SCAN": 0.57}, "its_width_at_0_K_eV": {"HSE06": 0.04, "HISS": 0.07, "r²SCAN": 0.06}, "absorbed_light_that_frees_the_carrier_eV": {"HSE06": 1.02, "DD-r²SCAN": 1.01, "HISS": 1.21, "r²SCAN": 0.74}, "no_cross_section": "The curves give none."}, "hole_capture": {"reaction": "Au_Si(0) + h⁺ → Au_Si(+1)", "centre": "neutral", "energy_released_eV": {"HSE06": 0.25, "DD-r²SCAN": 0.27, "HISS": 0.39, "r²SCAN": 0.13}, "barrier_rests_on_an_extended_curve_in": "HSE06, DD-r²SCAN, HISS and r²SCAN", "barrier_on_the_curves_eV": {"HSE06": 0.03, "DD-r²SCAN": 0.04, "HISS": "0.1 to 0.4, by where the extension begins", "r²SCAN": 0.0}, "Marcus's_barrier_eV": {"HSE06": 0.04, "HISS": 0.11, "r²SCAN": 0.01}, "emitted_light_eV": {"HSE06": 0.12, "DD-r²SCAN": 0.14, "HISS": 0.21}, "its_width_at_0_K_eV": {"DD-r²SCAN": 0.1, "HISS": 0.12}, "absorbed_light_that_frees_the_carrier_eV": {"HSE06": 0.34, "DD-r²SCAN": 0.32, "HISS": 0.49, "r²SCAN": 0.2}, "doubts_on_the_cross_section": "The coupling is that of one of several orbitals of nearly the same energy, so the carrier's own may differ.", "direct_multiphonon_cross_section_at_300_K_cm²": {"HSE06": 7.6e-15, "DD-r²SCAN": 5.8e-15, "r²SCAN": 8e-15}, "its_range_among_the_hybrids_in_decades": 0.1, "in_HSE06": {"coupling_eV_per_u½Å": 0.014, "coupling_taken_at": "Au_Si(+1)", "Sommerfeld_factor_at_300_K": 1.0, "coefficient_at_300_K_cm³_per_s": 1.2e-07, "cross_section_cm²": {"150 K": 6.8e-15, "450 K": 7e-15}, "its_activation_energy_near_300_K_eV": 0.0}}, "agreement_between_methods": {"the_level_lies": {"in the gap's lower half": "HSE06, DD-r²SCAN, HISS and r²SCAN"}, "the_electron's_capture_is": {"inverted": "HSE06, DD-r²SCAN, HISS and r²SCAN"}, "the_hole's_capture_is": {"inverted": "HSE06, DD-r²SCAN, HISS and r²SCAN"}, "range_of_λ_among_the_hybrids_as_percent_of_its_mean": 43}, "atoms_in_HSE06": {"orbital_that_takes_the_carrier": "By Löwdin's projections at x = 0.5 and one k-point, which can make like atoms differ, it has 20% on Si2 (mostly p), 17% on Si3 (mostly p) and 8% on Au1 (mostly d), and 11% on the half of the atoms that is furthest from the defect.", "bonds_and_near_distances_that_change_most_Å_from_+1_to_0": ["Si3–Au1 2.448 → 2.395", "Si2–Au1 2.448 → 2.395", "Si5–Si2 2.328 → 2.299", "Si3–Si6 2.328 → 2.299", "Si8–Si6 2.355 → 2.329", "Si5–Si7 2.355 → 2.329"], "columns": "atom | place at x = 0, in Å from the defect's middle | move to x = 1, in Å | moments at x = 0 and 1, in μB", "nearest_atoms": ["Au1 | 0.00 0.00 0.00 | 0.00 -0.09 0.00 | 0.38 0.19", "Si1 | 1.44 1.35 1.45 | 0.00 -0.04 -0.06 | 0.17 0.14", "Si2 | 1.44 -1.35 -1.44 | 0.07 0.09 0.01 | 0.17 0.03", "Si3 | -1.45 -1.35 1.44 | -0.07 0.08 0.00 | 0.17 0.03", "Si4 | -1.45 1.35 -1.44 | 0.00 -0.04 0.06 | 0.17 0.14", "Si5 | 2.77 0.03 -2.77 | 0.06 -0.01 -0.04 | 0.04 0.00", "Si6 | -2.77 0.03 2.77 | -0.06 -0.01 0.04 | 0.04 0.00", "Si7 | 4.11 -1.37 -4.11 | 0.03 0.00 -0.03 | 0.03 0.00", "Si8 | -4.11 -1.37 4.11 | -0.03 0.00 0.03 | 0.03 0.00"]}, "curves_in_HSE06": {"columns": "x | Q in u½Å | the cell's energy in eV above its own minimum, of Au_Si(+1) | of Au_Si(0). Brackets mark a point that the curve leaves out, as one charge's electrons are changing their state there or before it, and a dash one that wasn't obtained.", "points": ["-4.92 | -9.99 | (2.567) | –", "-3.77 | -7.67 | (1.415) | (1.692)", "-1.00 | -2.04 | (0.102) | (0.240)", "0.00 | 0.00 | 0.000 | 0.089", "0.25 | 0.51 | 0.009 | 0.063", "0.50 | 1.02 | 0.035 | 0.035", "0.75 | 1.52 | 0.077 | 0.009", "1.00 | 2.03 | 0.136 | 0.000", "2.00 | 4.07 | (0.509) | 0.142", "3.06 | 6.21 | (1.052) | 0.602", "4.13 | 8.40 | – | 1.398", "5.28 | 10.72 | – | 2.593"]}, "host_crystal": {"primitive_cell_Å": ["0.0000 2.7221 -2.7221", "-2.7221 -2.7221 0.0000", "0.0000 2.7221 2.7221"], "supercell_matrix": [[-3, -6, -3], [-3, 0, 3], [-3, 0, -3]], "nearest_image_Å": 16.3, "means_over_directions_in_HSE06": {"optical_permittivity": 11.22, "static_permittivity": 11.2}, "masses_of_one_band_and_valley_in_HSE06": {"electron": {"density_of_states": 0.32, "harmonic_mean": 0.26}, "hole": {"density_of_states": 0.57, "harmonic_mean": 0.22}}}, "notes_on_the_results": {"notes_with_values_in_HSE06_unless_they_name_another_method": ["Au_Si(+1) has parallel spins that are shared among several atoms, which a hybrid's single determinant may favour too much.", "In the search for starts Au_Si(+1) had another spin within 0.1 eV, so its spin is undecided.", "The search's lowest Au_Si(0) in HSE06 had three unpaired electrons. A distorted one with a single unpaired electron was chosen by hand instead, as the likelier real state.", "At the other charge's structure Au_Si(0) has a lower electronic state than the one whose values are given: by 0.06 eV in r²SCAN (net spin 3 μB).", "In DD-r²SCAN the carrier changes its orbital on the defect between the minima. The curves keep to one orbital, so barriers beyond that change are less sure.", "In r²SCAN the level stops moving along the line before it reaches the conduction band. An excited state, which an extended curve may follow, or other motions could still take it there, so this doesn't show that electrons are captured slowly."]}, "run_times": ["HSE06 relaxation and search for lower electronic states in our DFT code (216 atoms): 83 s on one H100.", "HSE06 relaxation and search for lower electronic states in our DFT code, 2 runs (216 atoms): 46 to 52 s each on one H200.", "HSE06 in our DFT code: both charges' relaxations, the points of both curves, and the searches for lower electronic states (216 atoms): 401 s on one H200.", "HSE06 relaxation of the perfect supercell, and band edges in the primitive cell, in our DFT code (216 atoms): 14 s on one H100.", "HSE06 electron–phonon couplings with the band edges in our DFT code (216 atoms): 329 s on one H200.", "DD-r²SCAN in our DFT code: both charges' relaxations, the points of both curves, and the searches for lower electronic states (216 atoms): 761 s on one H200.", "DD-r²SCAN relaxation of the perfect supercell, and band edges in the primitive cell, in our DFT code (216 atoms): 18 s on one H100.", "HISS in our DFT code: both charges' relaxations, the points of both curves, and the searches for lower electronic states (216 atoms): 477 s on one H200.", "HISS relaxation of the perfect supercell, and band edges in the primitive cell, in our DFT code (216 atoms): 37 s on one H200.", "r²SCAN in our DFT code: both charges' relaxations, the points of both curves, and the searches for lower electronic states (216 atoms): 2,242 s on 32 vCPUs (AMD EPYC).", "r²SCAN relaxation of the perfect supercell, and band edges in the primitive cell, in our DFT code (216 atoms): 38 s on 32 vCPUs (AMD EPYC)."]}